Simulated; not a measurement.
{"material": "TiN(001) on Ti-ended Ti₂AlN(0001) (211 MAX structure)", "family": "metal films on conducting carbides and nitrides", "design": {"metal": "TiN(001)", "substrate": "Ti2AlN(0001):Ti"}, "interface": "TiN(001) on Ti-ended Ti₂AlN(0001) (211 MAX structure)", "metal_structure": "rock salt", "model": "A clean film on a clean face, at 0 K. It is strained to a common cell with at least six of its atoms to a layer, and never to a smaller one or a multiple of that, even where the two lattices match, so it usually meets the face at many different sites. The work of adhesion is the work to part them, or twice the metal's surface energy if that is less. The contact angle follows from it by the Young–Dupré equation.", "method": "r²SCAN+rVV10 with PAW at 450 eV, in the DFT code. The learned potential PET-MAD searched for the face's reconstruction and the film's placing, and DFT relaxed the lowest that it found, with the ceramic's lower half held and the film's outer layers rigid. There is no dipole correction. Each material's crystal and surface energy, and an insulator's band edges, were calculated once beforehand, and aren't among this design's timed runs.", "check_against_measurements": {"summary": "The work of adhesion was compared with published wetting, mostly read at second hand (Samsonov 1980, Xiao 1996, Nicholas 1998, Frage 2002, and others). Nearly all is of liquid drops, whose works were divided by 0.78, the median ratio of the liquids' measured tensions to the calculated surface energies. Only six pairs on these crystals were scored, too few for a verdict. Changes between Ag, Cu, Co and Ni on TiN were 0.89 J/m² off, against 1.68 for predicting none. The one change of substrate was 2.7 J/m² off, against a single doubtful angle for Co on ZrN, so the least change is supported only for a change of metal. On TiN and TiC, Ag, Cu, Co and Sn came out 0.5 to 1.2 J/m² too high. Pairs that reacted in the laboratory or were disputed were left out, though some are allowed here, such as Co on TiC. The angle was not scored, and the height is unchecked. Those six are all on the rock salt structure. Two that were found later, Cu on Mo₂C and Ag on Ti₂SnC, were missed by 0.1 and 0.2 J/m². The second was calculated to wet fully, so its value is just twice silver's surface energy. The other structures are unchecked, as are films of Sb, Bi and compounds.", "properties": {"work of adhesion": {"bar": "missed, with an error in a change of 1.30 J/m² where at most 0.45 was allowed, on 4 independent changes where 8 were needed", "least_change_taken_as_resolved": "1.5 J/m²"}}}, "warnings": ["This face's ending names its highest atoms, or an ionic crystal's highest cation, which needn't make up its whole outer plane.", "The film is perfectly ordered, and none of its elements is let gather at a face. Its contact angle is only formal."], "caution": "Some of these results are doubtful; see the notes after them.", "work_of_adhesion_J_per_m2": 3.13, "work_to_part_J_per_m2": 3.13, "work_to_part_before_sides_relax_J_per_m2": 4.2, "work_to_part_by_PET_MAD_J_per_m2": 2.8, "given_back_as_sides_relax_J_per_m2": {"film": 0.82, "ceramic": 0.24}, "contact_angle_degrees": 41, "metal_surface_energy_J_per_m2": 1.78, "ceramic_surface_energy_mean_of_both_faces_J_per_m2": 2.55, "first_layer_above_highest_ceramic_atom_angstrom": 2.08, "first_layer_to_nearest_ceramic_atom": {"N–Al": {"least_angstrom": 6.22, "mean_angstrom": 6.71, "film_atoms": 10, "film_atoms_near_the_least": 2, "near_means_within_angstrom": 0.35}, "N–Ti": {"least_angstrom": 2.16, "mean_angstrom": 2.28, "film_atoms": 10, "film_atoms_near_the_least": 10, "near_means_within_angstrom": 0.35}, "N–N": {"least_angstrom": 2.83, "mean_angstrom": 3.44, "film_atoms": 10, "film_atoms_near_the_least": 2, "near_means_within_angstrom": 0.35}, "Ti–Al": {"least_angstrom": 6.9, "mean_angstrom": 7.01, "film_atoms": 10, "film_atoms_near_the_least": 10, "near_means_within_angstrom": 0.35}, "Ti–Ti": {"least_angstrom": 2.53, "mean_angstrom": 2.68, "film_atoms": 10, "film_atoms_near_the_least": 10, "near_means_within_angstrom": 0.35}, "Ti–N": {"least_angstrom": 3.55, "mean_angstrom": 3.67, "film_atoms": 10, "film_atoms_near_the_least": 10, "near_means_within_angstrom": 0.35}}, "in_the_top_angstrom_of_a_cell_of_the_bare_face": "1 Ti", "area_angstrom2": 91.7, "film_principal_strains": [0.0685, -0.0383], "angle_as_laid_between_film_shortest_in_plane_bond_and_face_shortest_repeat_degrees": 0.0, "k_mesh": [3, 3, 1], "crystals": ["Ti₂AlN is indexed in P63/mmc, with a = 2.971 Å, c = 13.601 Å, as DFT relaxed it. It started from the Materials Project's entry mp-4978, which PET-MAD relaxed first."], "structure_relaxed_by_PET_MAD": {"cell_angstrom": [[4.456, 7.719, 0.0], [-10.398, 2.573, 0.0], [0.0, 0.0, 30.986]], "elements": ["Al", "Al", "Al", "Al", "Al", "Al", "Al", "Al", "Al", "Al", "Al", "Al", "Ti", "Ti", "Ti", "Ti", "Ti", "Ti", "Ti", "Ti", "Ti", "Ti", "Ti", "Ti", "N", "N", "N", "N", "N", "N", "N", "N", "N", "N", "N", "N", "Ti", "Ti", "Ti", "Ti", "Ti", "Ti", "Ti", "Ti", "Ti", "Ti", "Ti", "Ti", "Al", "Al", "Al", "Al", "Al", "Al", "Al", "Al", "Al", "Al", "Al", "Al", "Ti", "Ti", "Ti", "Ti", "Ti", "Ti", "Ti", "Ti", "Ti", "Ti", "Ti", "Ti", "N", "N", "N", "N", "N", "N", "N", "N", "N", "N", "N", "N", "Ti", "Ti", "Ti", "Ti", "Ti", "Ti", "Ti", "Ti", "Ti", "Ti", "Ti", "Ti", "Ti", "Ti", "Ti", "Ti", "Ti", "Ti", "Ti", "Ti", "Ti", "Ti", "N", "N", "N", "N", "N", "N", "N", "N", "N", "N", "Ti", "Ti", "Ti", "Ti", "Ti", "Ti", "Ti", "Ti", "Ti", "Ti", "N", "N", "N", "N", "N", "N", "N", "N", "N", "N", "Ti", "Ti", "Ti", "Ti", "Ti", "Ti", "Ti", "Ti", "Ti", "Ti", "N", "N", "N", "N", "N", "N", "N", "N", "N", "N", "Ti", "Ti", "Ti", "Ti", "Ti", "Ti", "Ti", "Ti", "Ti", "Ti", "N", "N", "N", "N", "N", "N", "N", "N", "N", "N"], "positions_angstrom": [[-7.427, 4.288, 5.5], [-4.456, 4.288, 5.5], [-5.942, 6.861, 5.5], [0.0, 1.715, 5.5], [-1.485, 4.288, 5.5], [-2.971, 6.861, 5.5], [-4.456, 9.434, 5.5], [1.486, 4.288, 5.5], [0.0, 6.861, 5.5], [-5.942, 1.715, 5.5], [2.971, 6.861, 5.5], [-2.971, 1.715, 5.5], [-5.942, 3.43, 7.725], [-2.971, 3.43, 7.725], [-4.456, 6.003, 7.725], [-8.913, 3.43, 7.725], [0.0, 3.43, 7.725], [-1.485, 6.003, 7.725], [-2.971, 8.576, 7.725], [-7.427, 6.003, 7.725], [1.486, 6.003, 7.725], [0.0, 8.576, 7.725], [-5.942, 8.576, 7.725], [-1.485, 0.858, 7.725], [-7.427, 2.573, 8.906], [-4.456, 2.573, 8.906], [-5.942, 5.146, 8.906], [-5.942, 10.291, 8.906], [-1.485, 2.573, 8.906], [-2.971, 5.146, 8.906], [-4.456, 7.718, 8.906], [-8.913, 5.146, 8.906], [0.0, 5.146, 8.906], [-1.485, 7.718, 8.906], [-7.427, 7.718, 8.906], [1.486, 7.718, 8.906], [-7.427, 4.288, 10.068], [-4.456, 4.288, 10.068], [-5.942, 6.861, 10.068], [-0.0, 1.715, 10.068], [-1.486, 4.288, 10.068], [-2.971, 6.861, 10.068], [-4.456, 9.434, 10.068], [1.486, 4.288, 10.068], [-0.0, 6.861, 10.068], [-5.942, 1.715, 10.068], [2.971, 6.861, 10.068], [-2.971, 1.715, 10.068], [-5.928, 3.429, 12.296], [-2.986, 3.433, 12.293], [-4.454, 6.009, 12.308], [-8.911, 3.428, 12.284], [0.0, 3.443, 12.285], [-1.487, 6.025, 12.302], [-2.96, 8.561, 12.298], [-7.422, 6.018, 12.295], [1.486, 6.011, 12.304], [0.006, 8.564, 12.299], [-5.946, 8.566, 12.299], [-1.491, 0.847, 12.293], [-7.416, 4.299, 14.5], [-4.47, 4.298, 14.544], [-5.948, 6.866, 14.566], [-0.002, 1.717, 14.493], [-1.52, 4.312, 14.48], [-2.977, 6.87, 14.571], [-4.452, 9.397, 14.522], [1.48, 4.297, 14.519], [0.014, 6.857, 14.579], [-5.894, 1.672, 14.553], [2.983, 6.844, 14.567], [-2.972, 1.702, 14.535], [-7.376, 2.531, 15.574], [-4.425, 2.529, 15.713], [-5.969, 5.136, 15.683], [4.506, 7.736, 15.66], [-1.544, 2.584, 15.63], [-3.02, 5.186, 15.67], [-4.464, 7.737, 15.71], [1.439, 2.577, 15.65], [-0.034, 5.174, 15.688], [-1.44, 7.714, 15.759], [2.97, 5.136, 15.695], [1.547, 7.695, 15.719], [-5.924, 3.33, 16.849], [-3.014, 3.527, 16.847], [-4.645, 6.08, 16.982], [-8.743, 3.412, 16.733], [-0.172, 3.502, 16.71], [-1.575, 5.996, 16.91], [-2.904, 8.612, 16.913], [-7.524, 5.954, 16.855], [1.518, 5.894, 17.004], [0.203, 8.494, 17.007], [-5.936, 8.674, 16.99], [-1.377, 0.909, 16.863], [-11.622, 11.888, 19.225], [-7.825, 9.93, 19.238], [-8.574, 12.669, 19.209], [-9.151, 15.536, 19.228], [-4.145, 7.981, 19.269], [-4.983, 10.878, 19.198], [-5.398, 13.949, 19.185], [-10.68, 9.15, 19.262], [-1.818, 12.18, 19.211], [-6.996, 7.196, 19.238], [-2.926, 10.325, 18.316], [-9.763, 10.942, 19.158], [-10.388, 13.714, 18.873], [-5.063, 6.188, 19.15], [-5.926, 9.003, 19.145], [-6.744, 11.802, 19.043], [-7.458, 14.531, 18.23], [-12.607, 9.855, 18.93], [-3.643, 13.043, 19.035], [-8.903, 8.122, 19.146], [-12.617, 9.846, 21.23], [-8.921, 8.044, 21.274], [-9.675, 10.913, 21.28], [-10.388, 13.714, 21.222], [-5.16, 6.218, 21.28], [-5.918, 9.079, 21.279], [-6.681, 11.929, 21.227], [-7.408, 14.726, 21.372], [-2.972, 10.119, 21.372], [-3.706, 12.92, 21.23], [-11.526, 11.799, 21.279], [-7.799, 9.978, 21.285], [-8.536, 12.803, 21.265], [-9.249, 15.624, 21.282], [-4.073, 8.159, 21.295], [-4.813, 11.005, 21.227], [-5.564, 13.843, 21.223], [-10.753, 8.974, 21.295], [-1.843, 12.042, 21.262], [-7.032, 7.15, 21.284], [-11.501, 11.781, 23.374], [-7.787, 9.98, 23.374], [-8.53, 12.81, 23.374], [-9.273, 15.641, 23.374], [-4.073, 8.179, 23.374], [-4.816, 11.009, 23.374], [-5.559, 13.84, 23.374], [-10.758, 8.951, 23.374], [-1.845, 12.038, 23.374], [-7.044, 7.15, 23.374], [-2.959, 10.109, 23.374], [-9.644, 10.881, 23.374], [-10.387, 13.711, 23.374], [-5.188, 6.25, 23.374], [-5.93, 9.08, 23.374], [-6.673, 11.91, 23.374], [-7.416, 14.74, 23.374], [-12.615, 9.852, 23.374], [-3.702, 12.939, 23.374], [-8.901, 8.05, 23.374], [-12.615, 9.852, 25.486], [-8.901, 8.05, 25.486], [-9.644, 10.881, 25.486], [-10.387, 13.711, 25.486], [-5.188, 6.25, 25.486], [-5.93, 9.08, 25.486], [-6.673, 11.91, 25.486], [-7.416, 14.74, 25.486], [-2.959, 10.109, 25.486], [-3.702, 12.939, 25.486], [-11.501, 11.781, 25.486], [-7.787, 9.98, 25.486], [-8.53, 12.81, 25.486], [-9.273, 15.641, 25.486], [-4.073, 8.179, 25.486], [-4.816, 11.009, 25.486], [-5.559, 13.84, 25.486], [-10.758, 8.951, 25.486], [-1.845, 12.038, 25.486], [-7.044, 7.15, 25.486]]}, "structure_relaxed_by_DFT": {"cell_angstrom": [[4.456, 7.719, 0.0], [-10.398, 2.573, 0.0], [0.0, 0.0, 30.986]], "elements": ["Al", "Al", "Al", "Al", "Al", "Al", "Al", "Al", "Al", "Al", "Al", "Al", "Ti", "Ti", "Ti", "Ti", "Ti", "Ti", "Ti", "Ti", "Ti", "Ti", "Ti", "Ti", "N", "N", "N", "N", "N", "N", "N", "N", "N", "N", "N", "N", "Ti", "Ti", "Ti", "Ti", "Ti", "Ti", "Ti", "Ti", "Ti", "Ti", "Ti", "Ti", "Al", "Al", "Al", "Al", "Al", "Al", "Al", "Al", "Al", "Al", "Al", "Al", "Ti", "Ti", "Ti", "Ti", "Ti", "Ti", "Ti", "Ti", "Ti", "Ti", "Ti", "Ti", "N", "N", "N", "N", "N", "N", "N", "N", "N", "N", "N", "N", "Ti", "Ti", "Ti", "Ti", "Ti", "Ti", "Ti", "Ti", "Ti", "Ti", "Ti", "Ti", "Ti", "Ti", "Ti", "Ti", "Ti", "Ti", "Ti", "Ti", "Ti", "Ti", "N", "N", "N", "N", "N", "N", "N", "N", "N", "N", "Ti", "Ti", "Ti", "Ti", "Ti", "Ti", "Ti", "Ti", "Ti", "Ti", "N", "N", "N", "N", "N", "N", "N", "N", "N", "N", "Ti", "Ti", "Ti", "Ti", "Ti", "Ti", "Ti", "Ti", "Ti", "Ti", "N", "N", "N", "N", "N", "N", "N", "N", "N", "N", "Ti", "Ti", "Ti", "Ti", "Ti", "Ti", "Ti", "Ti", "Ti", "Ti", "N", "N", "N", "N", "N", "N", "N", "N", "N", "N"], "positions_angstrom": [[-7.427, 4.288, 5.5], [-4.456, 4.288, 5.5], [-5.942, 6.861, 5.5], [0.0, 1.715, 5.5], [-1.485, 4.288, 5.5], [-2.971, 6.861, 5.5], [-4.456, 9.434, 5.5], [1.486, 4.288, 5.5], [0.0, 6.861, 5.5], [-5.942, 1.715, 5.5], [2.971, 6.861, 5.5], [-2.971, 1.715, 5.5], [-5.942, 3.43, 7.725], [-2.971, 3.43, 7.725], [-4.456, 6.003, 7.725], [-8.913, 3.43, 7.725], [0.0, 3.43, 7.725], [-1.485, 6.003, 7.725], [-2.971, 8.576, 7.725], [-7.427, 6.003, 7.725], [1.486, 6.003, 7.725], [0.0, 8.576, 7.725], [-5.942, 8.576, 7.725], [-1.485, 0.858, 7.725], [-7.427, 2.573, 8.906], [-4.456, 2.573, 8.906], [-5.942, 5.146, 8.906], [-5.942, 10.291, 8.906], [-1.485, 2.573, 8.906], [-2.971, 5.146, 8.906], [-4.456, 7.718, 8.906], [-8.913, 5.146, 8.906], [0.0, 5.146, 8.906], [-1.485, 7.718, 8.906], [-7.427, 7.718, 8.906], [1.486, 7.718, 8.906], [-7.427, 4.288, 10.068], [-4.456, 4.288, 10.068], [-5.942, 6.861, 10.068], [0.0, 1.715, 10.068], [-1.486, 4.288, 10.068], [-2.971, 6.861, 10.068], [-4.456, 9.434, 10.068], [1.486, 4.288, 10.068], [0.0, 6.861, 10.068], [-5.942, 1.715, 10.068], [2.971, 6.861, 10.068], [-2.971, 1.715, 10.068], [-5.935, 3.42, 12.3], [-2.989, 3.426, 12.296], [-4.451, 6.007, 12.318], [-8.919, 3.426, 12.288], [-0.002, 3.437, 12.288], [-1.486, 6.027, 12.306], [-2.961, 8.574, 12.303], [-7.421, 6.016, 12.301], [1.485, 6.013, 12.31], [0.007, 8.561, 12.3], [-5.943, 8.565, 12.305], [-1.488, 0.847, 12.296], [-7.421, 4.29, 14.501], [-4.479, 4.298, 14.554], [-5.954, 6.869, 14.581], [0.002, 1.715, 14.506], [-1.517, 4.311, 14.488], [-2.982, 6.879, 14.577], [-4.447, 9.414, 14.534], [1.471, 4.295, 14.53], [0.011, 6.856, 14.58], [-5.896, 1.681, 14.547], [2.988, 6.852, 14.571], [-2.972, 1.705, 14.533], [-7.37, 2.535, 15.601], [-4.426, 2.533, 15.713], [-5.974, 5.138, 15.693], [4.503, 7.735, 15.673], [-1.537, 2.582, 15.635], [-3.027, 5.189, 15.674], [-4.47, 7.74, 15.724], [1.454, 2.571, 15.667], [-0.034, 5.161, 15.697], [-1.445, 7.719, 15.757], [2.958, 5.138, 15.708], [1.537, 7.7, 15.722], [-5.918, 3.328, 16.864], [-3.0, 3.521, 16.84], [-4.642, 6.081, 16.971], [-8.737, 3.42, 16.78], [-0.163, 3.482, 16.761], [-1.569, 5.991, 16.898], [-2.889, 8.614, 16.911], [-7.533, 5.956, 16.863], [1.505, 5.92, 16.976], [0.182, 8.508, 16.984], [-5.955, 8.672, 16.964], [-1.394, 0.91, 16.862], [-11.635, 11.882, 19.22], [-7.842, 9.905, 19.235], [-8.601, 12.646, 19.188], [-9.133, 15.565, 19.218], [-4.129, 8.034, 19.248], [-5.07, 10.827, 19.164], [-5.307, 14.038, 19.15], [-10.69, 9.137, 19.246], [-1.792, 12.214, 19.192], [-6.965, 7.228, 19.231], [-2.961, 10.29, 18.428], [-9.773, 10.931, 19.126], [-10.392, 13.717, 18.877], [-5.046, 6.215, 19.137], [-5.942, 9.008, 19.138], [-6.794, 11.772, 19.05], [-7.439, 14.55, 18.272], [-12.603, 9.866, 18.92], [-3.603, 13.087, 19.048], [-8.893, 8.137, 19.131], [-12.612, 9.859, 21.212], [-8.912, 8.048, 21.262], [-9.674, 10.924, 21.248], [-10.388, 13.718, 21.193], [-5.154, 6.221, 21.244], [-5.922, 9.092, 21.27], [-6.673, 11.949, 21.213], [-7.411, 14.72, 21.349], [-2.965, 10.154, 21.329], [-3.712, 12.924, 21.218], [-11.526, 11.812, 21.264], [-7.808, 9.977, 21.276], [-8.536, 12.809, 21.236], [-9.243, 15.629, 21.258], [-4.08, 8.166, 21.267], [-4.812, 11.021, 21.2], [-5.577, 13.848, 21.196], [-10.746, 8.984, 21.275], [-1.844, 12.054, 21.233], [-7.023, 7.168, 21.272], [-11.501, 11.79, 23.352], [-7.788, 9.988, 23.352], [-8.53, 12.819, 23.352], [-9.273, 15.649, 23.352], [-4.074, 8.188, 23.352], [-4.816, 11.018, 23.352], [-5.559, 13.848, 23.352], [-10.758, 8.959, 23.352], [-1.846, 12.047, 23.352], [-7.045, 7.158, 23.352], [-2.96, 10.117, 23.352], [-9.644, 10.889, 23.352], [-10.387, 13.719, 23.352], [-5.188, 6.258, 23.352], [-5.931, 9.088, 23.352], [-6.673, 11.918, 23.352], [-7.416, 14.748, 23.352], [-12.615, 9.86, 23.352], [-3.702, 12.947, 23.352], [-8.902, 8.059, 23.352], [-12.615, 9.86, 25.465], [-8.902, 8.059, 25.465], [-9.644, 10.889, 25.465], [-10.387, 13.719, 25.465], [-5.188, 6.258, 25.465], [-5.931, 9.088, 25.465], [-6.673, 11.918, 25.465], [-7.416, 14.748, 25.465], [-2.96, 10.117, 25.465], [-3.702, 12.947, 25.465], [-11.501, 11.79, 25.465], [-7.788, 9.988, 25.465], [-8.53, 12.819, 25.465], [-9.273, 15.649, 25.465], [-4.074, 8.188, 25.465], [-4.816, 11.018, 25.465], [-5.559, 13.848, 25.465], [-10.758, 8.959, 25.465], [-1.846, 12.047, 25.465], [-7.045, 7.158, 25.465]]}, "notes_on_the_results": {"warnings": ["The first layer has been pulled out of shape. For 2 of its 10 N, the nearest atom of the film's other layers is 2.90 to 3.08 Å away, against 2.11 Å as it was laid. Parting the film just behind that layer wasn't calculated."]}, "run_times": ["search of a film's placings with PET-MAD (176 atoms): 110 s on 16 vCPUs (AMD EPYC).", "r²SCAN+rVV10 relaxation of a slab, 5 runs (80 to 176 atoms): 28 to 874 s each on 16 vCPUs (AMD EPYC, Intel Xeon)."]}